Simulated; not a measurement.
{"formula": "Cu3VTe3S", "space_group": "R3m", "property": "infrared spectrum", "method": {"name": "r²SCAN, from the harmonic vibrations at Γ and the Born charges", "program": "dft", "known_error": "In our tests of r²SCAN on 200 measured infrared and Raman lines of 41 crystals, half of the frequencies were within 1.6% and nine in ten within 7%, soft ones worst, but no intensity was compared with a measurement."}, "notes": ["By symmetry, the optical modes are 5A1 + 7E, seen in both Raman and infrared spectra; and 2A2, seen in neither.", "Only a few kinds of bond are examined in naming a mode's motion, so it may also stretch others.", "The lines are at their harmonic, transverse frequencies. Stability away from Γ wasn't calculated. Intensities are areas, averaged over directions and for a mole of the formula as it's written. A relative one has the largest as 100, and is null where symmetry forbids the line. Brackets give the direction of the field that is absorbed. Only the main shares of the kinetic energy are given.", "The values leave out spin–orbit coupling.", "The remaining notes are on the crystal's structure and ground state.", "r²SCAN puts Cu's and Ag's filled d levels too high, so such a compound's gap is typically 0.6 to 1.1 eV too narrow, and can close."], "values": {"infrared_active_lines": 12, "strongest_line_cm-1": 420, "its_intensity_km_per_mol": 150, "total_intensity_km_per_mol": 280, "highest_polar_longitudinal_frequency_cm-1": 425, "lines": [{"frequency_cm-1": 65, "symmetry": "A2", "relative_intensity": null, "raman_active": false, "kinetic_energy": "Te 63%, Cu 37%"}, {"frequency_cm-1": 73, "symmetry": "E (⊥ c)", "relative_intensity": 2, "raman_active": true, "kinetic_energy": "Cu 48%, Te 47%"}, {"frequency_cm-1": 112, "symmetry": "E (⊥ c)", "relative_intensity": 22, "raman_active": true, "kinetic_energy": "Te 66%, Cu 29%"}, {"frequency_cm-1": 129, "symmetry": "A1 (∥ c)", "relative_intensity": 18, "raman_active": true, "kinetic_energy": "Te 62%, Cu 18%"}, {"frequency_cm-1": 154, "symmetry": "E (⊥ c)", "relative_intensity": 2, "raman_active": true, "kinetic_energy": "Cu 65%, Te 28%"}, {"frequency_cm-1": 156, "symmetry": "E (⊥ c)", "relative_intensity": 0, "raman_active": true, "kinetic_energy": "Te 51%, Cu 44%"}, {"frequency_cm-1": 162, "symmetry": "A1 (∥ c)", "relative_intensity": 1, "raman_active": true, "kinetic_energy": "Cu 81%"}, {"frequency_cm-1": 174, "symmetry": "A1 (∥ c)", "relative_intensity": 0, "raman_active": true, "kinetic_energy": "Cu 69%, Te 31%"}, {"frequency_cm-1": 175, "symmetry": "A2", "relative_intensity": null, "raman_active": false, "kinetic_energy": "Cu 63%, Te 37%"}, {"frequency_cm-1": 177, "symmetry": "E (⊥ c)", "relative_intensity": 0, "raman_active": true, "kinetic_energy": "Cu 65%, Te 33%"}, {"frequency_cm-1": 217, "symmetry": "A1 (∥ c)", "relative_intensity": 6, "raman_active": true, "kinetic_energy": "Te 40%, V 31%, S 27%"}, {"frequency_cm-1": 282, "symmetry": "E (⊥ c)", "relative_intensity": 15, "raman_active": true, "kinetic_energy": "S 62%, V 16%, Cu 16%", "motion": "stretches Cu–S"}, {"frequency_cm-1": 313, "symmetry": "E (⊥ c)", "relative_intensity": 22, "raman_active": true, "kinetic_energy": "V 64%, S 22%"}, {"frequency_cm-1": 420, "symmetry": "A1 (∥ c)", "relative_intensity": 100, "raman_active": true, "kinetic_energy": "S 57%, V 41%", "motion": "stretches V–S"}]}, "structure": {"cell": {"a": 8.055, "c": 10.308}, "sites": [["Cu", "9b", 0.1599, 0.8401, 0], ["V", "3a", 0, 0, 0.1677], ["Te", "9b", 0.1727, 0.8273, 0.2496], ["S", "3a", 0, 0, 0.9538]], "relaxed_in": "r²SCAN", "starting_structure": "a calculated one, made by putting other elements into a structure from the Materials Project or the Crystallography Open Database and relaxing it with the learned potential PET-OMat"}, "ground_state": {"method": "r²SCAN", "program": "dft", "energy_above_hull_meV_per_atom": 3, "magnetic_order": "none"}, "notes_on_the_results": {"notes": ["The Born charges, as means over directions and each element's atoms, are 0.20 for Cu, 0.87 for V, −0.28 for Te and −0.62 for S. A line's dipole needn't follow from the mean Born charges, since their principal values run from −1.66 to 0.43 for Te and from −2.27 to 0.20 for S."]}, "run_times": {"this_property": ["r²SCAN DFPT Γ-point phonons, permittivity and Born charges with their ground state (8 atoms, 112 k-points, 250-point k-mesh for the density and further k-points of its own for the field's response): 66 s on 16 vCPUs (AMD EPYC)."]}}